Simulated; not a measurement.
{"property": "capture of carriers at a defect's level", "host": "θ-Al₂O₃", "formula": "Al2O3", "space_group": "C2/m", "defect": "an interstitial H", "symbol": "H_i", "level": "(0/-1)", "series": ["Capture at the levels of H_i in θ-Al₂O₃", "Capture at the (0/-1) level of H_i in θ-Al₂O₃, alone and with a neighbouring defect", "Capture at the (0/-1) level of interstitials in θ-Al₂O₃", "Capture at the (0/-1) level of interstitial H, in several hosts"], "method": "Every value is calculated by DFT, and not measured, in our plane-wave PAW DFT code. Each is under its method's name: the screened hybrid HSE06; DD-r²SCAN, which is r²SCAN with a share of 1/ε∞ = 0.332 of unscreened exact exchange; the middle-range hybrid HISS; or plain r²SCAN, whose gap is too narrow. The cell has 190 sites, on r²SCAN's lattice, with one mean-value k-point and smooth cutoffs centred on 510 eV (HSE06 and HISS) and 540 eV (DD-r²SCAN and r²SCAN). Each charge's start came from a search of many sites, shapes and spins in r²SCAN and HSE06, on an earlier build. HSE06 relaxed those starts. To find two states that a downhill path joins, one charge's structure is then given the other charge and relaxed. Each method relaxed both states at those spins, and followed each along the line through the minima, with closed shells kept unpolarised. Lower electronic states were searched for at both minima's structures, and not at the other points. The points take a looser SCF tolerance than the default, which moved a test's energy by under 0.2 meV. Where the carrier leaves its orbital on the defect, the difference of the two curves is extended as a straight line. Levels have Kumagai and Oba's correction (Phys. Rev. B 89, 195205), and count from that method's own band edges. The ions beyond the cell are added, as a second vibration that a point charge displaces, to the relaxation energies, Huang–Rhys factors, light, barriers and cross-sections. Cross-sections follow Alkauskas, Yan and Van de Walle (Phys. Rev. B 90, 075202), on each method's anharmonic curves. All take HSE06's electron–phonon coupling with the bands within 26 meV of the edge, uncorrected for the cell's charge, and a point charge's Sommerfeld factor at HSE06's harmonic mean mass. That analysis is by our own code. There is no spin–orbit coupling, dispersion term, vibrational entropy or narrowing of the gap by vibrations.", "lab_check": {"result": "This kind missed most of the marks that were set before it was compared with measurements. Only its levels passed. The figures are HSE06's, mostly for Si, Ge and GaN, and no gate oxide or silicon nitride was checked.", "levels": "Passed in HSE06 and DD-r²SCAN, and missed in the other two. 55 of 57 were found, and missed by 0.13 eV on average (10% of the gap), and by up to 0.67. DD-r²SCAN's missed by 0.13, HISS's by 0.18 and r²SCAN's by 0.28. Differences within a host missed by 0.14 eV, which is 90% of their mean size, though those over 0.2 eV had the right sign in 93% of pairs. The only three in oxides (Ga₂O₃ and ZnO) were all about 0.4 eV too shallow (34 to 71% of their depth). HSE06's gaps of GaN and AlN are 8% too narrow, and the other hybrids' 5 to 16% too wide. Oxides' gaps may be further off.", "relaxation_energies": "Missed. 20 were too large by 0.17 eV on average (53% of the measured mean), as an offset and not a factor, and the other hybrids' were larger still. In GaN about 0.07 eV of that comes from how the measured ones are defined. Changes within a host were good to 28%, and those over 0.1 eV had the right sign in 96% of pairs. Ten phonon energies were 37% too low, largely as they leave out the ions beyond the cell.", "light": "Missed. All 16 energies were too low, by 0.45 eV on average (17%; DD-r²SCAN's missed by 12% and HISS's by 11%) and by up to 1.3 in ZnO, though changes over 0.2 eV within a host all had the right sign. Ten widths in GaN were within 11% on average, but their order was unreliable.", "cross_sections": "Missed badly. 30 of 44 got a value. The 16 that release under three times their relaxation energy were off by a median factor of 10, and by up to 10⁵. The other 14 were off by a median factor of about 6,000, and by up to 10¹⁰ or more, nearly all too low, as were all 7 at attractive centres.", "barriers": "Missed. The cross-sections' own had a value for only 11, which missed by 0.02 eV on average, or as much as their size. Of the 16 classical barriers on the curves, 8 were under 0.1 eV, and the rest were 0.12 to 2.3 eV. So a high barrier or a small cross-section here doesn't show that the real capture is slow."}, "known_error": "A random sample, of 69 levels of 25 defects, was repeated in HSE06 in a cell about twice as large, at one k-point. In gaps over 2 eV the levels moved by 0.3% of the gap on average, the relaxation energies by 1.5% of their mean and the barriers by 5% of theirs. In narrower gaps those were 1.3%, 7% and 27%, the last mostly in a few cases. Cross-sections typically moved under twofold, but at worst by over 10⁵ (in Ge). By the later, fuller set of those repeats, about one in nine distances between the minima, and one in seven Huang–Rhys factors, moved by 10% or more. Searching 26 crossings in all coordinates changed their barriers by about 20% of their mean, and lowered 5 by over 0.1 eV. In a small cell, VASP's HSE06 repeated 172 sums of the two relaxation energies to 0.3% of their mean in the wider gaps, and to 0.5% in the narrower. In one more it ended in another electronic state, and was 55% higher. A barrier that rests on an extended curve is rough. Searching 61 defects again, with three times the random moves, found a lower state at 7 of their 183 stable charges (4%).", "definitions": "Q is the mass-weighted distance along the straight line from the higher charge's minimum (x = 0) to the lower's (x = 1). A charge's relaxation energy is its energy at the other's structure above its own minimum. Its phonon energy is from the cell's curvature along Q about that minimum, and its Huang–Rhys factor counts the phonons in its relaxation. A barrier on the curves is the least classical energy at which the two states meet, with the carrier at its band's edge. Tunnelling or a crossing off the line can make a real activation energy far lower, and a repulsive centre's field adds to it. Marcus's is (released − λ)²/4λ, for the mean relaxation energy λ, where the two are within twofold. A capture is inverted if it releases more than the final charge's relaxation energy. Light's energies are vertical ones, between the level and that band's edge. They're given where they lie in the gap and both charges keep the carrier on the defect, and don't show that it glows. A width is at half height, for a Gaussian. It takes one vibration along the line for all those in the cell, and so is narrower than they would give wherever soft and stiff ones both take part. A cross-section is for direct capture by many phonons alone, into one final structure, and is the coefficient over √(3kT/m), with the density-of-states mass. It leaves out capture through excited or hydrogen-like states, other vibrations, Auger capture and light, so a real one can be far larger. The carrier is taken to be in its band, though many oxides trap holes by themselves. A host's atom between the sites, with an empty site beside it, has sometimes just swung aside by about 1 Å, with its bonds whole. A small v is a vacancy.", "band_gap_eV": {"HSE06": 6.58, "DD-r²SCAN": 8.65, "HISS": 7.84, "r²SCAN": 5.57}, "level_above_valence_band_eV": {"HSE06": 3.27, "DD-r²SCAN": 4.44, "HISS": 3.89, "r²SCAN": 2.51}, "distance_between_the_minima_u½Å": {"HSE06": 1.68, "DD-r²SCAN": 1.72, "HISS": 1.73, "r²SCAN": 1.67}, "longest_move_of_an_atom_Å": {"HSE06": 0.37, "DD-r²SCAN": 0.38, "HISS": 0.38, "r²SCAN": 0.36}, "part_of_each_relaxation_energy_from_ions_beyond_the_cell_eV": 0.37, "states": [{"charge": 0, "net_spin_μB": 1, "structure_in_HSE06": "One H lies between the sites, with 1 O at 1.52 Å.", "relaxation_energy_eV": {"HSE06": 2.12, "DD-r²SCAN": 2.35, "HISS": 2.36, "r²SCAN": 1.95}, "phonon_energy_meV": {"HSE06": 74, "DD-r²SCAN": 77, "HISS": 77, "r²SCAN": 73}, "Huang_Rhys_factor": {"HSE06": 27.0, "DD-r²SCAN": 29.0, "HISS": 29.0, "r²SCAN": 25.0}}, {"charge": -1, "net_spin_μB": 0, "structure_in_HSE06": "One H lies between the sites, with 2 Al at 1.62 Å.", "relaxation_energy_eV": {"HSE06": 2.77, "DD-r²SCAN": 2.97, "HISS": 2.98, "r²SCAN": 2.67}, "phonon_energy_meV": {"HSE06": 89, "DD-r²SCAN": 90, "HISS": 90, "r²SCAN": 88}, "Huang_Rhys_factor": {"HSE06": 31.0, "DD-r²SCAN": 32.0, "HISS": 33.0, "r²SCAN": 30.0}}], "electron_capture": {"reaction": "H_i(0) + e⁻ → H_i(-1)", "centre": "neutral", "energy_released_eV": {"HSE06": 3.31, "DD-r²SCAN": 4.22, "HISS": 3.95, "r²SCAN": 3.06}, "barrier_rests_on_an_extended_curve_in": "HSE06 and r²SCAN", "barrier_on_the_curves_eV": {"HSE06": 0.02, "HISS": 0.07, "r²SCAN": 0.01}, "Marcus's_barrier_eV": {"HSE06": 0.08, "DD-r²SCAN": 0.23, "HISS": 0.15, "r²SCAN": 0.06}, "emitted_light_eV": {"HSE06": 0.53, "DD-r²SCAN": 1.24, "HISS": 0.96, "r²SCAN": 0.39}, "absorbed_light_that_frees_the_carrier_eV": {"HSE06": 5.43, "DD-r²SCAN": 6.56, "HISS": 6.3, "r²SCAN": 5.01}, "direct_multiphonon_cross_section_at_300_K_cm²": {"HSE06": 2.8e-14, "DD-r²SCAN": 4.3e-15, "HISS": 1.1e-14, "r²SCAN": 3.4e-14}, "its_range_among_the_hybrids_in_decades": 0.8, "in_HSE06": {"coupling_eV_per_u½Å": 0.14, "coupling_taken_at": "H_i(-1)", "Sommerfeld_factor_at_300_K": 1.0, "coefficient_at_300_K_cm³_per_s": 5.2e-07, "cross_section_cm²": {"150 K": 3.9e-14, "450 K": 2.3e-14}, "its_activation_energy_near_300_K_eV": -0.01}}, "hole_capture": {"reaction": "H_i(-1) + h⁺ → H_i(0)", "centre": "attractive", "energy_released_eV": {"HSE06": 3.27, "DD-r²SCAN": 4.44, "HISS": 3.89, "r²SCAN": 2.51}, "barrier_rests_on_an_extended_curve_in": "HISS and r²SCAN", "barrier_on_the_curves_eV": {"r²SCAN": 0.06}, "Marcus's_barrier_eV": {"HSE06": 0.07, "DD-r²SCAN": 0.3, "HISS": 0.14, "r²SCAN": 0.0}, "emitted_light_eV": {"HSE06": 1.15, "DD-r²SCAN": 2.09, "HISS": 1.53, "r²SCAN": 0.56}, "its_width_at_0_K_eV": {"HSE06": 0.87, "DD-r²SCAN": 0.94, "HISS": 0.94}, "absorbed_light_that_frees_the_carrier_eV": {"HSE06": 6.05, "DD-r²SCAN": 7.41, "HISS": 6.87, "r²SCAN": 5.18}, "doubts_on_the_cross_section": "A value over 6.5e-15 cm² passes what s-wave scattering allows at 300 K, so it only shows that the capture is very fast.", "direct_multiphonon_cross_section_at_300_K_cm²": {"HSE06": 1.9e-14, "DD-r²SCAN": 2.1e-17, "HISS": 2.5e-15, "r²SCAN": 3.5e-13}, "its_range_among_the_hybrids_in_decades": 3.0, "in_HSE06": {"coupling_eV_per_u½Å": 0.046, "coupling_taken_at": "H_i(0)", "Sommerfeld_factor_at_300_K": 39.0, "coefficient_at_300_K_cm³_per_s": 8.6e-08, "cross_section_cm²": {"150 K": 3.3e-14, "450 K": 1.7e-14}, "its_activation_energy_near_300_K_eV": -0.01}}, "agreement_between_methods": {"the_level_lies": {"in the gap's lower half": "HSE06, HISS and r²SCAN", "in the gap's upper half": "DD-r²SCAN"}, "the_lower_barrier_on_the_curves_is": {"the electron's": "HSE06, DD-r²SCAN, HISS and r²SCAN"}, "the_electron's_capture_is": {"inverted": "HSE06, DD-r²SCAN, HISS and r²SCAN"}, "the_hole's_capture_is": {"inverted": "HSE06, DD-r²SCAN, HISS and r²SCAN"}, "range_of_λ_among_the_hybrids_as_percent_of_its_mean": 9}, "atoms_in_HSE06": {"orbital_that_takes_the_carrier": "By Löwdin's projections at x = 0.5 and one k-point, which can make like atoms differ, it has 39% on H1 (mostly s), 16% on O1 (mostly p), 7% on Al2 (mostly p), 7% on Al1 (mostly p), 6% on O6 (mostly p) and 5% on O2 (mostly p), and 0% on the half of the atoms that is furthest from the defect.", "bonds_and_near_distances_that_change_most_Å_from_0_to_-1": ["O1–H1 1.521 → 2.049", "Al2–H1 1.979 → 1.620", "Al1–H1 1.979 → 1.621", "O6–Al4 1.831 → 1.760", "Al1–O7 1.775 → 1.839", "O4–Al3 1.969 → 1.906"], "columns": "atom | place at x = 0, in Å from the defect's middle | move to x = 1, in Å | moments at x = 0 and 1, in μB | Bader charges likewise", "nearest_atoms": ["H1 | 0.00 0.00 0.00 | 0.35 0.00 0.12 | 0.31 0.00 | -0.13 -0.79", "O1 | -1.52 0.00 -0.09 | -0.17 0.00 0.02 | 0.20 0.00 | -1.59 -1.71", "Al1 | 1.33 -1.40 0.42 | -0.04 0.11 -0.02 | 0.09 0.00 | 2.56 2.56", "Al2 | 1.33 1.40 0.42 | -0.04 -0.11 -0.02 | 0.09 0.00 | 2.56 2.56", "O2 | 0.98 -1.48 -1.31 | 0.03 -0.03 -0.04 | 0.05 0.00 | -1.70 -1.71", "O3 | 0.98 1.48 -1.31 | 0.03 0.04 -0.04 | 0.05 0.00 | -1.70 -1.71", "O4 | 0.04 1.48 1.71 | -0.02 0.03 0.04 | 0.03 0.00 | -1.72 -1.73", "O5 | 0.04 -1.48 1.71 | -0.02 -0.03 0.04 | 0.03 0.00 | -1.72 -1.73", "O6 | 2.35 0.00 0.74 | 0.12 0.00 0.03 | 0.05 0.00 | -1.73 -1.72", "O7 | 2.27 -2.88 0.71 | -0.01 0.05 -0.01 | 0.00 0.00 | -1.72 -1.72", "Al3 | -0.09 2.91 3.05 | -0.01 -0.01 -0.01 | 0.00 0.00 | 2.59 2.59", "Al4 | 4.16 0.00 1.04 | 0.05 0.00 -0.01 | 0.01 0.00 | 2.59 2.59"]}, "curves_in_HSE06": {"columns": "x | Q in u½Å | the cell's energy in eV above its own minimum, of H_i(0) | of H_i(-1). Brackets mark a point that the curve leaves out, as one charge's electrons are changing their state there or before it, and a dash one that wasn't obtained.", "points": ["-0.85 | -1.43 | 1.313 | (5.387)", "-0.56 | -0.94 | 0.602 | (4.825)", "-0.28 | -0.47 | 0.148 | (3.713)", "0.00 | 0.00 | 0.000 | 2.408", "0.25 | 0.42 | 0.115 | 1.390", "0.50 | 0.84 | 0.452 | 0.631", "0.75 | 1.26 | 1.001 | 0.161", "1.00 | 1.68 | 1.757 | 0.000", "1.23 | 2.08 | 2.640 | 0.149", "1.47 | 2.47 | (3.551) | 0.610", "1.70 | 2.86 | – | 1.411", "1.94 | 3.26 | – | 2.610"]}, "host_crystal": {"primitive_cell_Å": ["0.0000 2.9100 0.0000", "-1.3533 0.0000 5.4554", "5.9045 -1.4550 -0.0128"], "supercell_matrix": [[4, -1, 0], [1, -1, -2], [3, 2, 1]], "nearest_image_Å": 12.9, "means_over_directions_in_r²SCAN": {"optical_permittivity": 3.01, "static_permittivity": 8.41, "mean_longitudinal_optical_phonon_meV": 105}, "masses_of_one_band_and_valley_in_HSE06": {"electron": {"density_of_states": 0.38, "harmonic_mean": 0.38}, "hole": {"density_of_states": 6.6, "harmonic_mean": 4.1}}}, "notes_on_the_results": {"notes_with_values_in_HSE06_unless_they_name_another_method": ["H_i(0) is never the lowest charge (a negative U), by at least 1.08 eV: +1 and -1 are equal at 4.35 eV from the valence band's edge."]}, "run_times": ["HSE06 relaxation and search for lower electronic states in our DFT code, 3 runs (191 atoms): 17 to 23 s each on one H100.", "HSE06 in our DFT code: both charges' relaxations, the points of both curves, and the searches for lower electronic states (191 atoms): 127 s on one H100.", "HSE06 relaxation of the perfect supercell, and band edges in the primitive cell, in our DFT code (190 atoms): 13 s on one H100.", "HSE06 electron–phonon couplings with the band edges in our DFT code (191 atoms): 126 s on one H100.", "DD-r²SCAN in our DFT code: both charges' relaxations, the points of both curves, and the searches for lower electronic states (191 atoms): 186 s on one H100.", "DD-r²SCAN relaxation of the perfect supercell, and band edges in the primitive cell, in our DFT code (190 atoms): 14 s on one H100.", "HISS in our DFT code: both charges' relaxations, the points of both curves, and the searches for lower electronic states (191 atoms): 176 s on one H100.", "HISS relaxation of the perfect supercell, and band edges in the primitive cell, in our DFT code (190 atoms): 23 s on one H100.", "r²SCAN in our DFT code: both charges' relaxations, the points of both curves, and the searches for lower electronic states (191 atoms): 551 s on 32 vCPUs (AMD EPYC 9755).", "r²SCAN relaxation of the perfect supercell, and band edges in the primitive cell, in our DFT code (190 atoms): 19 s on 32 vCPUs (AMD EPYC)."]}